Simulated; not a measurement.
{"material": "amorphous SiO₂/largely crystalline HfO₂ with an oxide layer of 50% Dy and 50% Pa", "family": "dipole layers between amorphous silica and largely crystalline hafnia", "design": {"dopant": "Dy", "codopant": "Pa", "share": 50}, "added_cations_1e14_per_cm2": {"Dy": 3.63, "Pa": 3.63}, "method": "Learned potentials made this structure. NEP89 quenched the two films, and PET-MAD relaxed them, and then, with every mass set to 25 u, melted the middle of the stack at 5000 K, held it at 3200 K for 4.5 ps, cooled it to 1400 K in 9 ps and then to 100 K, and relaxed it. r²SCAN in our DFT code at 500 eV (PAW, Γ point, dipole correction) then relaxed it for up to 12 steps, towards 0.12 eV/Å. Atoms tagged 0 stayed where the potentials put them, and those tagged 2 moved as one body. The undoped stacks' and crystalline oxides' values were calculated beforehand in our DFT code, with the same PAW files. A threshold shift is the vacuum step of a blank, which is the same stack with a layer of HfO₂, less this stack's. The learned potential is poor for open 4f shells, so it melted Y in place of Dy, and only the DFT relaxation tells the two apart. There Dy is trivalent, with its 4f electrons held in the core, so their levels are left out of the gap.", "check_against_measurements": "This method missed its check: for six elements, differences between mean shifts were 0.32 V off, where 0.25 was allowed and predicting no change gives 0.44. That supports a large change's direction, and not its size. The other quantities are unchecked. Measured with Dy alone, in other stacks: about −0.25 V from a 1 nm cap, of which an unknown share reached the interface (Van Elshocht et al., Journal of Vacuum Science and Technology B 27, 209, 2009). No measured shift was compared for Pa.", "limits": "There is no silicon channel, gate metal or fixed charge, and the layer was put at the interface by hand. The potentials have no explicit long-range electrostatics. PET-MAD's energies favour large dipoles more than r²SCAN's do, so it probably exaggerates differences between layers. The slab's free faces can set its gap. The melt's height is fixed by an assumed volume for each oxide, which the added thickness mostly repeats.", "note": "This is one small glass. Its step scatters from glass to glass by 0.6 to 1.2 V, depending on the layer, so only the mean of many is a prediction. A state's shares are as our DFT code divides it among the atoms, and another division would give other shares.", "caution": "Some of these results are doubtful; see the notes after them.", "zero_of_the_shifts": "The blank only adds HfO₂ to HfO₂, which should shift nothing, yet its vacuum step lies 0.26 ± 0.05 V from that of the stack with no layer, for an unknown cause. So the zero of these shifts is unsure by about that much, and those from the blank were mostly more negative than the measured ones. This layer's mean shift is negative from the blank and positive from the stack with no layer, so the calculation doesn't show which way it moves a threshold.", "threshold_shift_of_all_cells_V": {"mean": -0.192, "standard_error": 0.068, "cells": 128, "mean_from_the_stack_with_no_layer": 0.073}, "r2SCAN": {"vacuum_step_hafnia_less_silica_eV": -0.746, "slab_gap_eV": 2.547, "highest_filled_state_shares": {"O": 0.95, "Si": 0.0, "Hf": 0.04, "Dy": 0.0, "Pa": 0.0}, "lowest_empty_state_shares": {"O": 0.11, "Si": 0.0, "Hf": 0.0, "Dy": 0.0, "Pa": 0.88}, "threshold_shift_V": -0.028, "largest_force_left_eV_per_angstrom": 0.098, "dopants": {"Dy": {"effective_coordination_number": 6.03, "oxygen_bond_angstrom": 2.286, "share_of_its_oxygens_on_Si": 0.32, "share_of_its_oxygens_on_Hf": 0.73}, "Pa": {"effective_coordination_number": 5.99, "oxygen_bond_angstrom": 2.205, "share_of_its_oxygens_on_Si": 0.31, "share_of_its_oxygens_on_Hf": 0.73}}, "Si_O_Si_bridges": 41, "oxygens_on_one_Si": 14, "O_O_bonds": 0}, "structure_from_the_learned_potentials": {"cell_angstrom": [10.5, 10.5, 30.0], "elements": "O O O O O O Si O O O O Si O Si O O O O O O Si Si O O O Si O O Si Si O O Si O O O Si Si O O O Si O Si O Si O O O O O Si Si Si O O Si Si O Si O Si O Si O O O Si O O O Si O O O Hf O O O Hf Hf Hf O O O Hf Hf O O O O O O O O O O O Hf O O Hf O Hf O Hf O O Hf Hf O O Hf O O Hf Hf Hf O O O O O Hf Hf Hf O O O O O O Hf O O O Hf Hf O O Hf Hf O O O O Dy O O Pa Dy O O Pa Dy O O O Dy Pa O O O O O Pa O O", "tags": "100011010110110101000100011010111101001101001011100110001101101100100010121122221211212212122221111112212112212121122112222121111212211211122212111111111111111111111111", "positions_angstrom": [[8.856, 0.088, 14.878], [0.661, 9.747, 8.444], [6.392, 0.08, 6.18], [7.056, 6.276, 8.069], [0.59, 0.618, 13.663], [6.595, 2.29, 11.612], [3.548, 4.322, 8.691], [3.562, 0.182, 12.015], [1.014, 5.761, 5.822], [2.275, 8.8, 10.53], [3.376, 8.417, 14.268], [2.032, 4.522, 6.12], [6.808, 4.743, 10.285], [6.496, 9.102, 10.207], [0.21, 8.219, 6.326], [8.516, 2.032, 9.721], [8.786, 9.761, 7.169], [3.49, 5.32, 10.003], [6.623, 9.384, 8.594], [3.448, 2.837, 9.339], [7.683, 5.137, 9.0], [3.908, 6.879, 14.084], [4.848, 4.446, 7.722], [6.923, 8.059, 6.244], [3.56, 4.6, 5.469], [10.378, 6.366, 9.779], [4.415, 3.787, 11.822], [0.083, 6.417, 8.233], [0.804, 9.274, 10.042], [8.781, 2.547, 8.194], [7.068, 7.775, 10.971], [4.056, 6.318, 12.537], [3.503, 9.874, 10.629], [5.375, 6.898, 14.857], [0.452, 0.403, 6.066], [0.628, 2.604, 11.758], [10.4, 6.648, 6.623], [6.131, 1.59, 6.747], [0.664, 5.07, 10.314], [6.13, 0.322, 14.86], [1.228, 3.154, 5.672], [3.467, 5.066, 11.636], [7.602, 1.926, 7.306], [0.953, 1.858, 6.633], [10.468, 7.879, 10.366], [5.069, 4.354, 6.115], [8.812, 5.973, 9.922], [4.902, 9.099, 10.451], [5.921, 6.861, 18.892], [2.431, 1.623, 7.242], [10.278, 2.245, 7.687], [0.046, 1.125, 12.172], [7.807, 1.386, 11.063], [3.51, 1.493, 8.434], [5.62, 2.829, 5.795], [5.017, 1.381, 7.9], [7.459, 10.366, 15.642], [10.466, 10.485, 15.087], [8.871, 6.285, 6.136], [5.64, 3.124, 12.612], [0.358, 0.01, 11.012], [7.275, 6.494, 6.478], [2.086, 9.177, 18.296], [0.554, 4.248, 11.742], [2.263, 4.556, 7.732], [8.531, 4.134, 8.062], [7.239, 10.404, 10.827], [10.399, 9.663, 6.999], [6.222, 5.468, 5.723], [3.064, 0.186, 9.243], [9.644, 4.798, 12.332], [7.186, 9.444, 7.059], [0.739, 3.812, 19.961], [4.044, 10.26, 24.519], [5.85, 4.342, 18.603], [9.321, 8.028, 20.378], [9.28, 2.613, 22.518], [7.54, 7.82, 24.474], [7.546, 10.262, 24.522], [5.791, 3.861, 24.102], [7.528, 0.243, 19.023], [7.542, 1.202, 22.997], [4.008, 6.866, 17.283], [2.974, 4.381, 17.756], [4.041, 2.567, 24.469], [9.311, 2.859, 20.318], [4.046, 6.447, 22.996], [9.293, 0.083, 22.708], [8.012, 6.428, 13.947], [4.04, 5.01, 24.527], [7.615, 9.262, 20.506], [2.286, 2.607, 22.516], [0.546, 5.006, 24.531], [9.288, 7.861, 22.516], [5.795, 0.084, 22.704], [5.03, 2.267, 13.817], [7.341, 3.458, 15.814], [9.12, 4.16, 18.548], [2.378, 2.53, 20.445], [7.546, 6.713, 20.835], [7.667, 4.05, 20.593], [5.795, 9.112, 24.094], [5.789, 2.61, 22.513], [4.146, 5.575, 18.984], [7.541, 5.011, 24.531], [5.663, 7.897, 17.026], [4.128, 6.718, 20.814], [0.536, 2.564, 24.472], [9.29, 3.861, 24.106], [5.832, 8.155, 20.434], [5.794, 5.331, 22.712], [8.94, 1.295, 12.216], [7.543, 6.45, 23.001], [5.984, 9.315, 18.592], [2.852, 5.939, 14.935], [2.297, 9.109, 24.094], [0.547, 6.444, 22.999], [6.712, 5.315, 15.172], [2.439, 1.296, 18.757], [2.302, 7.856, 22.509], [7.535, 2.568, 24.474], [4.05, 7.817, 24.467], [9.294, 5.334, 22.719], [2.166, 7.958, 20.363], [4.043, 1.198, 22.994], [7.567, 5.412, 19.11], [0.462, 6.79, 20.925], [3.633, 2.039, 15.985], [0.533, 1.468, 20.843], [0.551, 7.815, 24.466], [0.568, 6.649, 16.805], [2.294, 5.329, 22.709], [9.294, 9.113, 24.099], [5.547, 1.363, 18.59], [0.514, 9.256, 20.332], [0.544, 10.256, 24.525], [2.812, 4.047, 15.869], [4.037, 10.403, 18.576], [7.559, 1.44, 20.701], [2.291, 0.081, 22.705], [0.542, 1.196, 22.999], [2.292, 3.86, 24.102], [2.194, 6.454, 19.069], [5.796, 7.859, 22.509], [7.436, 0.781, 16.98], [2.019, 4.705, 12.333], [9.179, 7.739, 16.703], [3.731, 4.003, 20.268], [3.968, 9.167, 20.176], [7.718, 5.919, 12.002], [4.069, 0.185, 14.07], [9.18, 9.376, 18.356], [4.003, 1.386, 20.905], [5.705, 2.381, 16.235], [2.305, 7.976, 16.308], [0.506, 0.727, 16.436], [6.516, 4.408, 13.209], [9.277, 1.457, 18.847], [5.704, 2.856, 20.316], [0.513, 0.192, 18.565], [9.19, 6.775, 18.775], [0.319, 8.925, 15.426], [4.239, 9.518, 16.74], [0.91, 3.972, 16.383], [4.948, 4.35, 15.723], [0.622, 5.075, 18.201], [7.313, 6.308, 16.827], [7.319, 8.808, 16.052]]}, "structure_after_r2SCAN": {"cell_angstrom": [10.5, 10.5, 30.0], "elements": "O O O O O O Si O O O O Si O Si O O O O O O Si Si O O O Si O O Si Si O O Si O O O Si Si O O O Si O Si O Si O O O O O Si Si Si O O Si Si O Si O Si O Si O O O Si O O O Si O O O Hf O O O Hf Hf Hf O O O Hf Hf O O O O O O O O O O O Hf O O Hf O Hf O Hf O O Hf Hf O O Hf O O Hf Hf Hf O O O O O Hf Hf Hf O O O O O O Hf O O O Hf Hf O O Hf Hf O O O O Dy O O Pa Dy O O Pa Dy O O O Dy Pa O O O O O Pa O O", "tags": "100011010110110101000100011010111101001101001011100110001101101100100010121122221211212212122221111112212112212121122112222121111212211211122212111111111111111111111111", "positions_angstrom": [[8.596, 0.032, 14.524], [0.661, 9.747, 8.444], [6.392, 0.08, 6.18], [7.056, 6.276, 8.069], [0.48, 0.638, 13.535], [6.509, 2.298, 11.452], [3.548, 4.322, 8.691], [3.41, 0.257, 11.965], [1.014, 5.761, 5.822], [2.247, 8.804, 10.523], [3.057, 8.447, 14.045], [2.032, 4.522, 6.12], [6.823, 4.766, 10.292], [6.473, 9.13, 10.201], [0.21, 8.219, 6.326], [8.523, 2.033, 9.703], [8.786, 9.761, 7.169], [3.442, 5.37, 9.934], [6.623, 9.384, 8.594], [3.448, 2.837, 9.339], [7.683, 5.137, 9.0], [3.661, 6.951, 13.869], [4.848, 4.446, 7.722], [6.923, 8.059, 6.244], [3.56, 4.6, 5.469], [10.385, 6.379, 9.77], [4.359, 3.818, 11.705], [0.083, 6.417, 8.233], [0.781, 9.277, 10.028], [8.781, 2.547, 8.194], [7.06, 7.795, 10.939], [3.93, 6.398, 12.349], [3.463, 9.896, 10.63], [5.132, 6.987, 14.619], [0.452, 0.403, 6.066], [0.585, 2.625, 11.655], [10.4, 6.648, 6.623], [6.131, 1.59, 6.747], [0.673, 5.078, 10.283], [5.831, 0.222, 14.478], [1.228, 3.154, 5.672], [3.404, 5.085, 11.544], [7.602, 1.926, 7.306], [0.953, 1.858, 6.633], [10.448, 7.882, 10.37], [5.069, 4.354, 6.115], [8.82, 5.981, 9.91], [4.89, 9.156, 10.494], [5.57, 6.892, 18.492], [2.431, 1.623, 7.242], [10.278, 2.245, 7.687], [-0.028, 1.166, 12.06], [7.763, 1.405, 11.009], [3.51, 1.493, 8.434], [5.62, 2.829, 5.795], [5.017, 1.381, 7.9], [7.169, 10.348, 15.253], [10.194, 10.513, 14.859], [8.871, 6.285, 6.136], [5.606, 3.168, 12.458], [0.267, 0.028, 10.933], [7.275, 6.494, 6.478], [1.788, 9.208, 17.986], [0.534, 4.258, 11.701], [2.263, 4.556, 7.732], [8.531, 4.134, 8.062], [7.265, 10.399, 10.815], [10.399, 9.663, 6.999], [6.222, 5.468, 5.723], [3.064, 0.186, 9.243], [9.661, 4.868, 12.311], [7.186, 9.444, 7.059], [0.387, 3.787, 19.484], [3.696, 10.239, 24.046], [5.508, 4.361, 18.15], [8.987, 7.996, 19.926], [8.932, 2.592, 22.045], [7.192, 7.799, 24.001], [7.198, 10.242, 24.049], [5.443, 3.84, 23.629], [7.212, 0.227, 18.619], [7.195, 1.182, 22.524], [3.706, 6.916, 16.892], [2.581, 4.389, 17.326], [3.693, 2.546, 23.996], [8.955, 2.885, 19.862], [3.698, 6.426, 22.523], [8.945, 0.062, 22.235], [7.878, 6.526, 13.908], [3.692, 4.989, 24.054], [7.281, 9.254, 20.091], [1.938, 2.586, 22.044], [0.198, 4.986, 24.059], [8.94, 7.84, 22.043], [5.447, 0.063, 22.232], [5.06, 2.357, 13.702], [7.081, 3.54, 15.597], [8.778, 4.156, 18.106], [2.048, 2.577, 19.988], [7.233, 6.704, 20.368], [7.315, 4.047, 20.136], [5.448, 9.091, 23.621], [5.441, 2.59, 22.041], [3.791, 5.595, 18.532], [7.193, 4.991, 24.058], [5.325, 7.983, 16.666], [3.736, 6.71, 20.341], [0.188, 2.544, 23.999], [8.942, 3.841, 23.633], [5.486, 8.184, 20.012], [5.447, 5.31, 22.239], [8.88, 1.404, 12.167], [7.195, 6.429, 22.529], [5.613, 9.39, 18.226], [2.599, 5.974, 14.645], [1.949, 9.088, 23.622], [0.199, 6.423, 22.526], [6.417, 5.34, 14.964], [2.081, 1.336, 18.328], [1.954, 7.835, 22.037], [7.188, 2.548, 24.002], [3.702, 7.797, 23.994], [8.946, 5.314, 22.247], [1.825, 7.932, 19.901], [3.695, 1.177, 22.521], [7.238, 5.441, 18.656], [0.131, 6.761, 20.463], [3.349, 2.048, 15.567], [0.206, 1.43, 20.349], [0.203, 7.794, 23.993], [0.212, 6.565, 16.288], [1.946, 5.308, 22.236], [8.946, 9.093, 23.627], [5.21, 1.434, 18.129], [0.16, 9.231, 19.952], [0.196, 10.235, 24.052], [2.521, 4.027, 15.432], [3.663, 10.463, 18.261], [7.194, 1.437, 20.266], [1.943, 0.06, 22.233], [0.194, 1.176, 22.526], [1.944, 3.84, 23.629], [1.811, 6.488, 18.531], [5.448, 7.839, 22.037], [7.119, 0.806, 16.564], [2.004, 4.65, 12.303], [8.864, 7.71, 16.267], [3.402, 4.017, 19.817], [3.636, 9.174, 19.813], [7.758, 5.985, 11.959], [3.721, 0.191, 14.058], [8.849, 9.366, 17.995], [3.664, 1.37, 20.399], [5.459, 2.417, 15.976], [1.94, 7.929, 16.036], [0.12, 0.802, 16.199], [6.47, 4.494, 12.993], [8.914, 1.46, 18.436], [5.37, 2.876, 19.865], [0.166, 0.202, 18.288], [8.938, 6.734, 18.313], [0.052, 8.965, 15.192], [3.892, 9.61, 16.372], [0.61, 3.938, 15.863], [4.665, 4.389, 15.439], [0.266, 5.018, 17.685], [7.006, 6.348, 16.566], [7.023, 8.816, 15.732]]}, "notes_on_the_results": {"known_limit": "Where our DFT code holds a lanthanide's 4f shell in the core, it uses pslibrary's PAW files with an added f projector. That projector was set by agreement with VASP, so a repeat in VASP isn't wholly independent. "}, "run_times": ["melt and quench of 2 cells with the learned potential PET-MAD, 64 runs (168 atoms): 2,068 to 5,717 s each on 4 vCPUs (AMD EPYC, Intel Xeon).", "r²SCAN relaxation in our DFT code, 128 runs (168 atoms): 324 to 1,745 s each on 16 vCPUs (AMD EPYC, Intel Xeon).", "HSE06 single point in our DFT code, 4 runs (168 atoms): 558 to 1,203 s each on 16 vCPUs (AMD EPYC, Intel Xeon)."]}